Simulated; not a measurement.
{"formula": "InGaP2", "space_group": "P-4m2", "property": "core-level shift in X-ray photoemission", "of": {"line": "P 2p", "reference": "CoP, in space group 62"}, "method": {"name": "r²SCAN without spin–orbit coupling, with a core electron taken out of one atom in a supercell of 32 atoms, and the valence electrons relaxed (ΔSCF). Our own script subtracts the reference crystal's result", "program": "VASP 6.6.1, with our DFT code and pydefect 0.10.1 for a charged supercell's images", "known_error": "In our tests on 31 lines of mostly covalent crystals with a gap and no oxygen or halogen, it missed the measured shifts by 0.3 eV on average, usually too high, and by about 0.9 in diamond, AlN and ZnS, while in ionic oxides most shifts were about 1 eV too high."}, "notes": ["The hole leaves the supercell charged. The screening part includes a correction of +0.24 eV for its periodic images, with the electrons' permittivity of 9.6 to 9.7 that our DFT code gives in r²SCAN.", "Counted from the valence band's top, as the known error's measurements of such crystals are too, a shift tells as much of that top as of the atom's charge. Counted from the Fermi level, as most spectra are, the line would lie higher by up to that top's real distance from the conduction band. The top is r²SCAN's, whose error differs between kinds of state, so a small shift between two crystals with unlike tops may be the functional's.", "A positive shift is a higher binding energy than the reference's. The initial-state part is from the level's depth in the ground state, and the screening part is positive where the hole is screened less well than in the reference. Satellites, vibrations and surfaces are left out.", "The level's depth is from the crystal's own cell, and the screening part from two runs of the supercell with the same settings, with the hole and without. There the hole's atom is a species of its own, and the others may have softer PAW files.", "The reference was calculated at its measured structure.", "The remaining notes are on the crystal's structure and ground state.", "The gap in r²SCAN is typically 20 to 30% too narrow, by our tests."], "caution": "The crystal's structure or ground state is in some doubt; see the notes after the results.", "values": {"binding_energy_from_the_valence_band_top_eV": 127.83, "binding_energy_shift_eV": -1.67, "initial_state_part_eV": -2.04, "screening_part_eV": 0.37, "counted_from": "the valence band's top", "reference_counted_from": "the Fermi level"}, "structure": {"cell": {"a": 4.002, "c": 5.718}, "sites": [["In", "1a", 0, 0, 0], ["Ga", "1c", 0.5, 0.5, 0.5], ["P", "2g", 0, 0.5, 0.2714]], "relaxed_in": "r²SCAN", "starting_structure": "an ordered model of a disordered alloy, made by putting other elements into a structure from the Materials Project or the Crystallography Open Database and relaxing it with the learned potential PET-OMat"}, "ground_state": {"method": "r²SCAN", "program": "our DFT code", "energy_above_hull_meV_per_atom": 29, "magnetic_order": "none"}, "notes_on_the_results": {"notes": ["The remaining notes are on the crystal's structure and ground state.", "Another structure of this formula, one from Alexandria in space group I-42d, lies 17 meV per atom below the crystal."]}, "run_times": {"this_property": ["Our DFT code, r²SCAN DFPT permittivity and Born charges with their ground state (4 atoms, 245 k-points, 1,521-point k-mesh for the density and further k-points of its own for the field's response): 58 s on 4 vCPUs (AMD EPYC).", "pydefect, image-charge correction: 2 s on 4 vCPUs (AMD EPYC).", "Its runs, timed or not, include those on its reference."]}}